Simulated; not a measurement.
{"formula": "Cs4AcO4", "space_group": "C2/m", "property": "orbital make-up of the electronic states", "method": {"name": "r²SCAN+rVV10, with Löwdin's projections of the states", "program": "our DFT code", "known_error": "In our tests on 61 crystals, our DFT code and VASP agreed within 0.05 eV on a centre and 1 point on a share nine times in ten, but another choice of orbitals often changes a share by 10 to 60% of itself, and typically moves a centre by 0.1 eV, or by 0.3 for an early metal's d and 0.7 for a metal's p."}, "notes": ["Our DFT code projects the states on free atoms' orbitals, made orthogonal by Löwdin's method, and our own script averages over energy, so counts and shares are approximate.", "A shell's centre is the mean energy of the middle 80% of its filled states, over all its element's atoms, and its marks are the means around their 10% and 90% points. Its count includes its share of the bonds, so a formally empty shell has one too.", "What a shell has below the lowest energy that is counted, as in the 2s bands of N, O and F, is left out, so its count can be short.", "Energies are from the valence-band top, and states are counted down to −12 eV, or −17 for Cs 5p. A shell may have gaps between its marks, so its centre is a mean and needn't be a level. Weight in a distant band can pull a mark far out, and the centre too.", "The shares of the highest filled and the lowest empty state are means over any states that are degenerate with them. Those within 0.3 eV can differ, since a flatter band nearby can outweigh that state.", "The rest of the states lies in shells that aren't named, such as most elements' outer s, or in no orbital, as between the atoms. Most metals' empty p shells aren't projected on, so their neighbours' counts and shares take in part of that weight.", "The empty d shell of Cs isn't projected on, so the other atoms' shares take in part of that weight.", "The d shell of Ac is wide enough to take in part of the neighbours' states, so its weight in the filled states can be too high.", "The f shell of Ac is empty in the free atom, so its count is mixed in from other states, and its weight in the filled states depends much on the projection.", "r²SCAN puts the empty f levels of Ac too low, so their share of the lowest empty states can be too high.", "These states are calculated without spin–orbit coupling, which would split Cs 5p.", "The remaining notes are on the crystal's structure and ground state.", "The ground state's two gaps alone don't show whether spin–orbit coupling has inverted the bands.", "Where the moments lie on non-metals, the gap in r²SCAN+rVV10 can be far narrower than a hybrid functional's.", "r²SCAN+rVV10 can choose the wrong magnetic order, or give one to a crystal that really has none."], "structure": {"cell": {"a": 13.896, "b": 3.989, "c": 10.046, "beta": 123.7}, "sites": [["Cs", "4i", 0.1988, 0, 0.8061], ["Cs", "4i", 0.3962, 0, 0.5996], ["Ac", "2a", 0, 0, 0], ["O", "4i", 0.1712, 0, 0.2657], ["O", "4i", 0.4229, 0, 0.0781]], "relaxed_in": "r²SCAN+rVV10", "starting_structure": "a calculated one from the Alexandria database"}, "values": {"filled_shells": {"Cs 5p": {"electrons_per_atom": 5.9, "centre_eV": -8.31, "lower_mark_eV": -9.1, "upper_mark_eV": -7.7}, "Ac 6d": {"electrons_per_atom": 1.3, "centre_eV": -1.52, "lower_mark_eV": -5.9, "upper_mark_eV": -0.5}, "Ac 5f": {"electrons_per_atom": 0.5, "centre_eV": -1.56, "lower_mark_eV": -8.6, "upper_mark_eV": -0.2}, "O 2p": {"electrons_per_atom": 5.0, "centre_eV": -1.07, "lower_mark_eV": -2.4, "upper_mark_eV": -0.3}}, "shares_within_0.3_eV_of_the_valence_band_top_percent": {"O 2p": 87, "Ac 5f": 3, "Ac 6d": 2, "the rest": 9}, "shares_within_0.3_eV_of_the_conduction_band_bottom_percent": {"O 2p": 85, "Ac 5f": 2, "the rest": 12}, "shares_of_the_highest_filled_state_percent": {"O 2p": 88, "Ac 5f": 1, "the rest": 10}, "shares_of_the_lowest_empty_state_percent": {"O 2p": 83, "Ac 5f": 3, "Ac 6d": 1, "the rest": 13}}, "ground_state": {"method": "r²SCAN+rVV10", "program": "our DFT code", "energy_above_hull_meV_per_atom": 67, "magnetic_order": "antiferromagnetic"}, "notes_on_the_results": {"notes": ["The highest energy at which Cs 5p holds most of the states is −7.53 eV, and the next band begins 4.65 eV above that."]}, "run_times": {"this_property": ["Our DFT code, r²SCAN+rVV10 single point with density of states (18 atoms, 72 k-points, 420-point k-mesh for the density of states, spin-polarised): 2.6 min on 16 vCPUs (Intel Xeon)."]}}